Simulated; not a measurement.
{"series": "Guests making the same hops into vacancies of amorphous Zr₄₁Si₁₁N₄₈, in which only the guest changes", "guest": "Ir", "host": "amorphous Zr₄₁Si₁₁N₄₈", "what": "One Ir atom on a site of Zr, hopping into a vacancy of that site's element beside it. A real glass needn't diffuse by vacancies, which can close up, above all when it's warm.", "method": "Plane-wave PAW DFT in our DFT code, in neutral cells at the host's own lattice, with a Gaussian smearing of 0.1 eV and no vibrational terms. r²SCAN relaxed the atoms to about 0.025 eV/Å, and ran climbing-image elastic bands to 0.06, at the one k-point (¼, ¼, ¼) and without the program's default test that a top has only one unstable direction. Its energies are single points with a search for lower electronic states, on a shifted 2×2×2 mesh, with a smooth cutoff centred on 570 eV, and are extrapolated to no smearing. PBEsol and RPBE have the same structures, scaled to the host's volume in that functional, with no relaxation or search of their own, so a very low barrier can come out negative. They start from r²SCAN's state, or for a foreign guest from V to Ni afresh, with a moment on it.", "search": "The learned potential PET-MAD-S 1.6 tried 24 random vacancies, each with up to three of its nearest like atoms. 19 stayed open at both ends of a hop with a barrier, and each took its easiest such hop. r²SCAN ran 11 of them for the host's own atom, and these are among those that it confirmed. So they aren't a fair sample of all its sites, and probably favour that atom over a guest. A guest starts from that atom's band. The potential also relaxed three bowed paths for it, and r²SCAN ran the lowest that went another way, if that was about as low. Other neighbours' hops, and the vacancy's way back round the guest, weren't tried.", "definitions": "The substitution energy is that of exchanging a host atom for the guest, with both elements as reservoirs. It and the binding count from any lower state to which the host relaxed once its atom was put back (host_settled_by_eV). A vacancy's formation energy is against its own element too. The binding is positive where the guest makes the vacancy cheaper to form. The barrier is the path's top over its start. The activation over the host's own atom is the guest's barrier, less that atom's on the same hop and less the binding. An element's reference is its crystal, relaxed in each functional: face-centred cubic Ir; hexagonal close-packed Zr. A rate is (kT/h) exp(−barrier/kT), with that prefactor assumed, for a guest that is already at the start. It ignores the hop back, and so is no rate of diffusion. Neighbours lie within 0.45 Å of the sum of the two covalent radii. Charges and volumes are Bader's, and are null where the program warned of unstable basins at or beside the guest, and for Be, whose charges proved erratic. Moments are Hirshfeld's, and in a host that is otherwise no magnet a small one on the cell alone may be an artefact. atoms_near lists those within 3.6 Å of the guest, by their x, y and z from it in Å. band is at the one k-point, and gives each image's distance of the guest from its start in Å, and its energy in eV. Of the other bands, an unfinished one was usually stopped as too high, so its top is no saddle, and one to no well ends under 0.05 eV below its top. band's_warnings are the program's own codes. estimated_change_at_a_relaxed_volume_eV comes from the pressures and the bulk modulus, and isn't included in any value.", "lab_check": "This sort of host hasn't been checked. In metallic glasses, changes between guests in the main method's mean activation over the host's own atom missed those in measured activation energies of diffusion by 105% of their size.", "known_errors": "Sites differ, and one guest's barriers in one host scatter by a median 60% of their mean. A missed path leaves a barrier too high. Twice as many bowed paths from another seed moved 48 barriers by a mean of 0.000 eV (0.0% of their mean size). Going from the one k-point to the mesh moved 1309 barriers of voids and vacancies by a mean of 0.05 eV (5% of their mean size), and a 3×3×3 mesh then moved 16 voids' barriers by a mean of 0.02 eV (1% of their mean size). VASP's r²SCAN, on the same structures, differed from 23 barriers by a mean of 0.005 eV (0.5% of their mean size). The test of a top's order left 13 voids' barriers unchanged, 12 of them in metallic glasses. Three more, in trial cells of nitrides, gave no comparison, as the repeat found a lower start. No larger cell was tried.", "the_host": {"cells": "3 periodic cells with no surface, chosen from four or five for a low energy and no strong Bragg peak, though so small a cell can be partly ordered or demixed. Learned potentials quenched them from the melt (NEP89, under 1 GPa, at about 100 and 500 K/ps; PET-MAD-S 1.6 at about 200 K/ps), with springs to keep hot anions from pairing. The learned PET-MAD-S 1.6 annealed each briefly and kept whichever of 430 or more local disturbances, swaps of unlike atoms among them, lowered it, and r²SCAN relaxed it to about zero stress. Such a glass can still settle further, and a deposited film can be more porous, less pure or crystalline.", "atoms_in_a_cell": {"N": 54, "Si": 12, "Zr": 46}, "in_r²SCAN_without_spin": {"density_g_cm3": 5.44, "one_cell's_rough_bulk_modulus_GPa": 140, "states_at_the_Fermi_level_per_eV_and_atom": 0.15}}, "over_the_hops": {"on_Zr_sites": {"substitution_energy_eV": {"count": 4, "mean": {"r²SCAN": 4.08, "PBEsol": 4.13, "RPBE": 3.81}, "r²SCAN's_range": [3.0, 5.33], "r²SCAN's_standard_error": 0.48, "methods'_agreement_beyond_0.05_eV": {"on_each_member's_sign": {"agree": 4, "disagree": 0}, "on_each_pair's_order": {"agree": 6, "disagree": 0}}}, "binding_to_the_vacancy_eV": {"count": 1, "mean": {"r²SCAN": -1.47, "PBEsol": -1.17, "RPBE": -1.12}, "methods'_agreement_beyond_0.05_eV": {"on_each_member's_sign": {"agree": 1, "disagree": 0}}}, "barrier_eV": {"count": 3, "mean": {"r²SCAN": 1.85, "PBEsol": 1.66, "RPBE": 1.53}, "r²SCAN's_range": [0.33, 2.65], "r²SCAN's_standard_error": 0.76, "methods'_agreement_beyond_0.05_eV": {"on_each_member's_sign": {"agree": 3, "disagree": 0}, "on_each_pair's_order": {"agree": 2, "disagree": 1}}}, "activation_over_the_host's_own_atom_eV": {"count": 1, "mean": {"r²SCAN": -0.82, "PBEsol": -1.38, "RPBE": -1.03}, "methods'_agreement_beyond_0.05_eV": {"on_each_member's_sign": {"agree": 1, "disagree": 0}}}}}, "hops": [{"hop": 1, "cell": 1, "between_sites_of": "Zr", "left_the_site": "With no vacancy beside it, the guest slid 1.1 Å off the site.", "doubts": ["Some of these results are doubtful; see the notes after them."], "barrier_eV": {"r²SCAN": 0.33, "PBEsol": 0.23, "RPBE": 0.35}, "substitution_energy_eV": {"r²SCAN": 3.0, "PBEsol": 3.22, "RPBE": 2.87}, "binding_to_the_vacancy_eV": {"r²SCAN": -1.47, "PBEsol": -1.17, "RPBE": -1.12}, "activation_over_the_host's_own_atom_eV": {"r²SCAN": -0.82, "PBEsol": -1.38, "RPBE": -1.03}, "barrier_of_the_host's_own_atom_eV": {"r²SCAN": 2.61, "PBEsol": 2.78, "RPBE": 2.51}, "vacancy's_formation_energy_with_no_guest_eV": {"r²SCAN": 1.91, "PBEsol": 2.04, "RPBE": 1.53}, "log10_of_the_hop's_rate_per_s": {"100 °C": {"r²SCAN": 8.4, "PBEsol": 9.8, "RPBE": 8.2, "spread": 1.6}, "400 °C": {"r²SCAN": 10.7, "PBEsol": 11.5, "RPBE": 10.5, "spread": 1.0}}, "in_r²SCAN": {"with_no_vacancy": {"distance_from_the_site_Å": 1.1, "neighbours": {"N": {"count": 3, "shortest_Å": 2.07, "mean_Å": 2.15}, "Si": {"count": 1, "shortest_Å": 2.66, "mean_Å": 2.66}, "Zr": {"count": 7, "shortest_Å": 2.78, "mean_Å": 3.11}}, "charge_e": -0.59, "volume_Å³": 23.4, "moment_μB": 0.0}, "at_the_start": {"neighbours": {"N": {"count": 3, "shortest_Å": 1.99, "mean_Å": 2.08}, "Si": {"count": 1, "shortest_Å": 2.41, "mean_Å": 2.41}, "Zr": {"count": 7, "shortest_Å": 2.94, "mean_Å": 3.33}}, "charge_e": -0.08, "volume_Å³": 23.3, "moment_μB": 0.0, "atoms_near": "N 0.74 1.61 -0.92; N 0.79 -1.89 -0.25; N -0.99 -0.55 1.86; Si -2.04 -1.04 -0.75; Zr -0.41 -2.57 1.37; Zr 1.83 2.55 0.56; N -2.79 1.69 0.51; Zr 2.02 1.10 -2.41; Zr -1.93 1.39 2.35; Zr -0.33 -2.94 -1.77; Zr -1.32 0.20 -3.27; Zr 2.89 -1.99 -0.40"}, "at_the_top": {"neighbours": {"N": {"count": 3, "shortest_Å": 2.0, "mean_Å": 2.07}, "Si": {"count": 1, "shortest_Å": 2.39, "mean_Å": 2.39}, "Zr": {"count": 5, "shortest_Å": 2.86, "mean_Å": 3.23}}, "charge_e": 0.06, "volume_Å³": 21.8, "moment_μB": 0.0, "cell's_moment_μB": 0.1, "atoms_near": "N 1.41 1.00 -1.00; N -1.75 1.06 0.38; N -0.43 -1.13 1.78; Si -1.43 -1.73 -0.82; Zr -1.25 0.76 2.46; N 1.52 -2.45 -0.32; Zr 2.64 1.83 0.49; Zr -3.04 0.55 -1.21; Zr -0.58 -0.36 -3.27; Zr 0.31 -3.09 1.28"}, "moving_most_across_the_top": "the guest", "jump_Å": 3.69, "neighbours_left_behind": 9, "other_atoms_that_moved_over_1_Å": [], "band": [[0.0, 0.0], [1.0, 0.35], [1.7, -0.43], [2.2, -0.46], [2.9, -0.69], [3.6, -0.87], [3.0, -0.84], [3.7, -0.24]], "band's_warnings": ["neb_end_point"], "other_bands'_tops_eV": ["0.36"], "moved_with_spin": false, "rise_in_the_cell's_pressure_from_start_to_top_GPa": -0.52, "estimated_change_at_a_relaxed_volume_eV": {"barrier": -0.02}}, "notes_on_the_results": {"doubts": ["Between its ends the band dips 0.6 eV below both, so the barrier isn't that of leaving the lowest state on the way."]}}, {"hop": 2, "cell": 2, "between_sites_of": "Zr", "no_binding": "The guest's places with and without the vacancy are 3.1 Å apart, so the difference between two sites would count as binding.", "doubts": ["At the start, the guest lies over 1 Å from its place in the hop of the host's own atom."], "barrier_eV": {"r²SCAN": 2.65, "PBEsol": 2.29, "RPBE": 2.11}, "end_over_start_eV": {"r²SCAN": 2.4, "PBEsol": 1.95, "RPBE": 1.97}, "substitution_energy_eV": {"r²SCAN": 3.89, "PBEsol": 3.89, "RPBE": 3.68}, "barrier_of_the_host's_own_atom_eV": {"r²SCAN": 2.05, "PBEsol": 2.2, "RPBE": 1.78}, "vacancy's_formation_energy_with_no_guest_eV": {"r²SCAN": 2.21, "PBEsol": 2.77, "RPBE": 2.02}, "log10_of_the_hop's_rate_per_s": {"100 °C": {"r²SCAN": -22.9, "PBEsol": -18.1, "RPBE": -15.6, "spread": 7.3}, "400 °C": {"r²SCAN": -6.7, "PBEsol": -4.0, "RPBE": -2.6, "spread": 4.1}}, "in_r²SCAN": {"with_no_vacancy": {"distance_from_the_site_Å": 0.3, "neighbours": {"N": {"count": 4, "shortest_Å": 2.13, "mean_Å": 2.15}, "Si": {"count": 1, "shortest_Å": 2.54, "mean_Å": 2.54}, "Zr": {"count": 7, "shortest_Å": 2.9, "mean_Å": 3.13}}, "charge_e": 0.3, "volume_Å³": 16.8, "moment_μB": 0.0, "cell's_moment_μB": 0.5}, "at_the_start": {"neighbours": {"N": {"count": 2, "shortest_Å": 2.13, "mean_Å": 2.16}, "Si": {"count": 2, "shortest_Å": 2.35, "mean_Å": 2.43}, "Zr": {"count": 5, "shortest_Å": 2.88, "mean_Å": 3.12}}, "charge_e": -0.8, "volume_Å³": 22.9, "moment_μB": 0.0, "cell's_moment_μB": 0.8}, "at_the_top": {"neighbours": {"N": {"count": 3, "shortest_Å": 2.04, "mean_Å": 2.07}, "Si": {"count": 1, "shortest_Å": 2.96, "mean_Å": 2.96}, "Zr": {"count": 5, "shortest_Å": 2.77, "mean_Å": 2.99}}, "charge_e": 0.28, "volume_Å³": 20.7, "moment_μB": 0.0, "atoms_near": "N 0.44 1.76 0.94; N -0.36 -1.25 1.62; N -0.19 -1.59 -1.36; N 2.03 0.90 -1.50; Zr 0.05 0.56 2.71; Zr 1.03 -0.49 -2.68; Zr -0.87 -2.82 0.20; Si -1.36 1.33 -2.27; Zr 2.52 1.47 0.58; Zr -2.02 -1.31 -2.30; N 3.06 -1.62 0.32"}, "moving_most_across_the_top": "the guest", "at_the_end": {"neighbours": {"N": {"count": 4, "shortest_Å": 2.04, "mean_Å": 2.08}, "Zr": {"count": 6, "shortest_Å": 2.76, "mean_Å": 3.08}}, "charge_e": 0.46, "volume_Å³": 18.7, "moment_μB": 0.1, "cell's_moment_μB": 1.0}, "jump_Å": 1.47, "neighbours_left_behind": 3, "other_atoms_that_moved_over_1_Å": [], "band": [[0.0, 0.0], [0.6, 0.1], [0.0, 0.01], [0.2, 0.4], [0.1, 0.92], [0.1, 1.16], [0.4, 1.61], [1.0, 2.6], [1.4, 2.1], [1.5, 2.41]], "band's_warnings": ["neb_end_point"], "other_bands'_tops_eV": ["2.60"], "moved_with_spin": false, "rise_in_the_cell's_pressure_from_start_to_top_GPa": 1.24, "estimated_change_at_a_relaxed_volume_eV": {"barrier": -0.01}}}, {"hop": 3, "cell": 2, "between_sites_of": "Zr", "no_barrier": "The guest hardly rests at its start, as its path rises by under 0.05 eV, on the band or in the single points.", "no_binding": "The pair falls from its start with hardly any barrier, so that is no resting place.", "substitution_energy_eV": {"r²SCAN": 4.1, "PBEsol": 4.15, "RPBE": 3.77}, "barrier_of_the_host's_own_atom_eV": {"r²SCAN": 0.39, "PBEsol": 0.32, "RPBE": 0.45}, "vacancy's_formation_energy_with_no_guest_eV": {"r²SCAN": 4.47, "PBEsol": 4.95, "RPBE": 3.87}, "in_r²SCAN": {"with_no_vacancy": {"distance_from_the_site_Å": 0.7, "neighbours": {"N": {"count": 4, "shortest_Å": 2.08, "mean_Å": 2.11}, "Zr": {"count": 6, "shortest_Å": 2.73, "mean_Å": 2.99}}, "charge_e": 0.34, "volume_Å³": 18.4, "moment_μB": 0.0}, "at_the_start": {"neighbours": {"N": {"count": 3, "shortest_Å": 2.17, "mean_Å": 2.2}, "Zr": {"count": 7, "shortest_Å": 2.52, "mean_Å": 3.09}}, "charge_e": -0.16, "volume_Å³": 22.5, "moment_μB": 0.0, "cell's_moment_μB": 0.5}}}, {"hop": 4, "cell": 3, "between_sites_of": "Zr", "no_binding": "The guest's places with and without the vacancy are 1.2 Å apart, so the difference between two sites might count as binding.", "doubts": ["Some of these results are doubtful; see the notes after them."], "barrier_eV": {"r²SCAN": 2.58, "PBEsol": 2.46, "RPBE": 2.12}, "substitution_energy_eV": {"r²SCAN": 5.33, "PBEsol": 5.27, "RPBE": 4.92}, "barrier_of_the_host's_own_atom_eV": {"r²SCAN": 2.83, "PBEsol": 2.83, "RPBE": 2.58}, "vacancy's_formation_energy_with_no_guest_eV": {"r²SCAN": 5.22, "PBEsol": 5.4, "RPBE": 4.23}, "log10_of_the_hop's_rate_per_s": {"100 °C": {"r²SCAN": -21.9, "PBEsol": -20.3, "RPBE": -15.8, "spread": 6.1}, "400 °C": {"r²SCAN": -6.1, "PBEsol": -5.3, "RPBE": -2.8, "spread": 3.3}}, "host_settled_by_eV": {"r²SCAN": 0.12}, "in_r²SCAN": {"with_no_vacancy": {"distance_from_the_site_Å": 0.6, "neighbours": {"N": {"count": 4, "shortest_Å": 2.06, "mean_Å": 2.13}, "Zr": {"count": 4, "shortest_Å": 2.67, "mean_Å": 3.13}}, "charge_e": 0.45, "volume_Å³": 21.6, "moment_μB": 0.0}, "at_the_start": {"neighbours": {"N": {"count": 4, "shortest_Å": 2.06, "mean_Å": 2.1}, "Zr": {"count": 6, "shortest_Å": 2.72, "mean_Å": 2.97}}, "charge_e": 0.33, "volume_Å³": 17.3, "moment_μB": 0.0}, "at_the_top": {"neighbours": {"N": {"count": 3, "shortest_Å": 1.88, "mean_Å": 1.96}, "Zr": {"count": 3, "shortest_Å": 2.64, "mean_Å": 3.01}}, "charge_e": 0.56, "volume_Å³": 21.8, "moment_μB": 0.5, "cell's_moment_μB": 0.9, "moment's_size_in_each_method_μB": {"r²SCAN": 0.5, "PBEsol": 0.3, "RPBE": 0.4}}, "moving_most_across_the_top": "Si, 6.3 Å from the guest", "jump_Å": 2.93, "neighbours_left_behind": 6, "other_atoms_that_moved_over_1_Å": ["Si 2.5", "N 1.7", "N 1.6", "N 1.4", "N 1.3", "Si 1.2", "N 1.1", "N 1.1", "Zr 1.0"], "band": [[0.0, 0.0], [0.1, 0.25], [0.2, 0.84], [0.3, 1.69], [0.6, 2.07], [0.6, 2.71], [0.6, 1.85], [1.1, 2.52], [2.7, 1.38], [2.8, 1.27], [2.9, 1.62]], "band's_warnings": ["neb_end_point"], "other_bands'_tops_eV": ["3.99"], "moved_with_spin": false, "rise_in_the_cell's_pressure_from_start_to_top_GPa": 1.59, "estimated_change_at_a_relaxed_volume_eV": {"barrier": -0.06}}, "notes_on_the_results": {"doubts": ["The motion across the top is chiefly that of other atoms, so the barrier of the hopping atom's own step may differ.", "At the start, a host atom lies over 1 Å from its place in the hop of the host's own atom.", "At the end, a host atom lies over 1 Å from its place in the hop of the host's own atom."]}}], "run_times": ["r²SCAN relaxations and elastic bands in our DFT code, for a hop into a vacancy, 4 runs (111 atoms): 23 to 46 s each on one H200.", "searches for lower electronic states, and single points in r²SCAN, PBEsol and RPBE, in our DFT code, 11 runs (111 to 112 atoms): 730 to 3,230 s each on 16 vCPUs (AMD EPYC).", "a search for paths on the learned potential PET-MAD-S 1.6, 4 runs (111 atoms): 612 to 917 s each on 4 vCPUs (AMD EPYC, Intel Xeon).", "r²SCAN relaxations and elastic bands in our DFT code, for a hop into a vacancy, 4 runs (111 atoms): 1,432 to 5,157 s each on 16 vCPUs (AMD EPYC).", "searches for lower electronic states, and single points in r²SCAN, PBEsol and RPBE, in our DFT code, 5 runs (111 to 112 atoms): 28 to 125 s each on one H200.", "r²SCAN relaxations in our DFT code, of a guest on the host's site, 4 runs (112 atoms): 134 to 257 s each on 8 vCPUs (AMD EPYC).", "r²SCAN relaxation of an element's crystal in our DFT code, 2 runs (1 to 2 atoms): 9 to 25 s each on 8 vCPUs (AMD EPYC).", "PBEsol relaxation of an element's crystal in our DFT code, 2 runs (1 to 2 atoms): 7 to 16 s each on 8 vCPUs (AMD EPYC).", "RPBE relaxation of an element's crystal in our DFT code, 2 runs (1 to 2 atoms): 7 to 18 s each on 8 vCPUs (AMD EPYC)."]}